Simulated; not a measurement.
{"formula": "Cs2TeI6", "space_group": "Fm-3m", "property": "the band gap in LAK, TASK, mTASK or HLE17, semilocal stand-ins for a hybrid", "method": {"name": "a meta-GGA made for gaps, starting from the crystal as relaxed in r²SCAN+rVV10", "program": "VASP 6.6.1", "settings": {"functional": "HLE17"}, "run_in": "HLE17", "in_general": "Each meta-GGA is self-consistent on the ground state's structure and magnetic order, without spin–orbit coupling. In our tests against measured gaps, mean errors for s–p semiconductors and wide-gap insulators were: TASK +0.1 and −0.5 eV, mTASK +0.4 and +0.5, LAK −0.2 and −2.4, HLE17 −0.3 and −1.7, and r²SCAN −0.6 and −2.5. All were low for oxides with empty d shells, and TASK averaged −0.7 in oxides and fluorides. VASP gives the levels, and our own scripts find the band edges. Any check in GPAW calls Libxc through a wrapper of our own for LAK and HLE17, and makes some of its PAW files afresh.", "caveats": ["HLE17's authors scaled its exchange and correlation empirically, partly to match semiconductors' measured band gaps, and this crystal may have been among those used."]}, "structure": {"cell": {"a": 11.683}, "sites": [["Cs", "8c", 0.25, 0.25, 0.25], ["Te", "4a", 0, 0, 0], ["I", "24e", 0.252, 0, 0]], "relaxed_in": "r²SCAN+rVV10", "starting_structure": "a calculated one from the Materials Project"}, "values": {"band_gap_in_HLE17_in_eV": 1.54, "excess_of_the_least_direct_gap_over_the_band_gap_in_HLE17_in_eV": 0.29}, "notes_on_the_results": {"notes": ["Band gap in HLE17, by VASP, on the structure that r²SCAN+rVV10 gave: 1.54 eV, indirect, from Γ to L. The least direct gap is 1.83 eV, at L.", "Band gap in r²SCAN+rVV10 itself, by our DFT code in the ground state: 1.46 eV, indirect, from Γ to L."]}, "run_times": {"this_calculation": ["VASP, HLE17 ground state and band-edge search (9 atoms, 3×3×3 k-mesh): 2.0 min on 16 vCPUs (Intel Xeon)."]}}